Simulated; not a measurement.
{"formula": "YFeSb2", "space_group": "P4/nmm", "property": "magnetic ground state among collinear orders", "method": {"name": "r²SCAN", "program": "dft", "known_error": "On metals of V to Ni other than oxides and halides in our tests, it told rightly whether a magnet has a net moment or is an antiferromagnet in 82 of 96, made strong magnets' net moments 14% too large on average, and gave moments to 13 of 22 that have no magnetic order. Its competing phases and elements may have used any of our builds. Put on one zero, their energies agreed within 0.13 meV per atom in nine of ten, but about one magnetic run in fifty ended in another state."}, "notes": ["The moments are spins alone, and a site's is that within a sphere whose radius is about 0.4 of its atom's shortest bond.", "The values with spin–orbit coupling rest on a further run, with no atom moved and the spins started along c. All the others leave it out.", "Moments that are too large can reverse the polarisation's sign, as they do in iron.", "r²SCAN puts the magnetic metals Cr, Fe and Co too low in energy beside many of their compounds, so one that has been made can seem unstable, most of all where that element is among its competing phases.", "In our tests r²SCAN made most magnetic metals' net moments too large, a few by over half. A weak moment can be several times too large, and even a large one may not be real.", "In square sheets of Fe in tetrahedra, r²SCAN gives moments that are too large, and often a gap. Real crystals with such sheets are mostly metals, with smaller moments or, as in FeSe and LiFeAs, no magnetic order."], "caution": "Some of these results are doubtful; see the notes after them.", "structure": {"origin_choice": 2, "cell": {"a": 4.181, "c": 10.576}, "sites": [["Y", "2c", 0.25, 0.25, 0.2652], ["Fe", "2a", 0.75, 0.25, 0], ["Sb", "2b", 0.75, 0.25, 0.5], ["Sb", "2c", 0.25, 0.25, 0.8367]], "relaxed_in": "r²SCAN", "starting_structure": "a calculated one from the Alexandria database"}, "values": {"magnetic_order": "ferromagnetic", "kind_of_order_is_decided_in_this_method": false, "net_moment_μB_per_formula_unit": 3.09, "magnetisation_T": 0.39, "site_moments_μB": {"Fe": 3.09}, "spin_polarisation_at_fermi_level_percent": -49, "with_spin_orbit": {"sizes_of_spin_moments_μB": {"Fe": 3.08}, "net_spin_moment_μB_per_formula_unit": 3.04}, "without_it_on_the_same_k_points": {"sizes_of_spin_moments_μB": {"Fe": 3.08}, "net_spin_moment_μB_per_formula_unit": 3.05}, "list_of_orders": [{"order": "spins opposed in none of the Fe–Fe pairs at 2.96 Å and all at 10.58 Å", "energy_meV_per_magnetic_atom": -0.8}, {"order": "parallel spins", "energy_meV_per_magnetic_atom": 0}, {"order": "spins opposed in none of the Fe–Fe pairs at 2.96 Å and half at 10.58 Å", "energy_meV_per_magnetic_atom": 0.9}, {"order": "spins opposed in 1/4 of the Fe–Fe pairs at 2.96 Å and none at 10.58 Å", "energy_meV_per_magnetic_atom": 89}, {"order": "spins opposed in all of the Fe–Fe pairs at 2.96 Å and all at 10.58 Å", "energy_meV_per_magnetic_atom": 276}]}, "ground_state": {"method": "r²SCAN", "program": "dft", "energy_above_hull_meV_per_atom": 108}, "notes_on_the_results": {"notes": ["By their coarse meshes of k-points, the list's energies can be several meV off.", "The polarisation is averaged over about 0.1 eV, and is negative since it favours the minority spin.", "The magnetic order is undecided, since the lowest states are too close to rank with confidence. One of them has opposed spins and no net moment, and the values are for another.", "This is the lowest state found from 16 collinear starts. The list's distances and energies, per Fe, are from rougher runs with fewer k-points, on the structure relaxed from parallel spins. With the full k-points, and relaxed only where that promised a gain, the best other state lies 0.7 meV per Fe higher. The list leaves out further states, from +154 up."]}}